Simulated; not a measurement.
{"formula": "Pt2InSi2", "space_group": "C2/m", "property": "orbital make-up of the electronic states", "method": {"name": "r²SCAN, with Löwdin's projections of the states", "program": "our DFT code", "known_error": "In our tests on 61 crystals, our DFT code and VASP agreed within 0.05 eV on a centre and 1 point on a share nine times in ten, but another choice of orbitals often changes a share by 10 to 60% of itself, and typically moves a centre by 0.1 eV, or by 0.3 for an early metal's d and 0.7 for a metal's p."}, "notes": ["Our DFT code projects the states on free atoms' orbitals, made orthogonal by Löwdin's method, and our own script averages over energy, so counts and shares are approximate.", "A shell's centre is the mean energy of the middle 80% of its filled states, over all its element's atoms, and its marks are the means around their 10% and 90% points. Its count includes its share of the bonds, so a formally empty shell has one too.", "Energies are from the Fermi level, and states are counted down to −12 eV, or −17 for In 5s, In 5p and Si 3p. A shell may have gaps between its marks, so its centre is a mean and needn't be a level. Weight in a distant band can pull a mark far out, and the centre too.", "Densities of states are of both spins, and are converged to about 5%, except beside narrow peaks and in dips. Those at the Fermi level are averaged over about 0.1 eV, so beside a steep edge they take in its tail.", "The rest of the states lies in shells that aren't named, such as most elements' outer s, or in no orbital, as between the atoms. Most metals' empty p shells aren't projected on, so their neighbours' counts and shares take in part of that weight.", "These states are calculated without spin–orbit coupling, which would split In 5p and Pt 5d."], "values": {"filled_shells": {"Pt 5d": {"electrons_per_atom": 9.0, "centre_eV": -4.59, "lower_mark_eV": -7.0, "upper_mark_eV": -2.5}, "In 5s": {"electrons_per_atom": 1.3, "centre_eV": -5.46, "lower_mark_eV": -9.3, "upper_mark_eV": -1.2}, "In 5p": {"electrons_per_atom": 1.8, "centre_eV": -4.8, "lower_mark_eV": -10.8, "upper_mark_eV": -0.8}, "Si 3p": {"electrons_per_atom": 2.7, "centre_eV": -4.9, "lower_mark_eV": -8.8, "upper_mark_eV": -1.3}}, "states_at_the_fermi_level_per_eV_per_atom": 0.23, "mean_states_per_eV_per_atom_in_ranges_from_the_fermi_level": {"−1.5 to 0 eV": 0.28, "−0.3 to 0 eV": 0.23, "0 to 0.3 eV": 0.24, "0 to 1.5 eV": 0.34}, "shares_at_the_fermi_level_percent": {"Pt 5d": 31, "Si 3p": 26, "In 5p": 20, "In 5s": 7, "the rest": 16}, "states_at_the_fermi_level_per_eV_per_atom_of_its_element": {"Pt 5d": 0.17, "In 5s": 0.078, "In 5p": 0.22, "Si 3p": 0.15}}, "structure": {"cell": {"a": 5.637, "b": 6.845, "c": 4.819, "beta": 112.81}, "sites": [["Pt", "4g", 0, 0.2082, 0], ["In", "2c", 0, 0, 0.5], ["Si", "4i", 0.3994, 0, 0.2274]], "relaxed_in": "r²SCAN", "starting_structure": "a calculated one from the Alexandria database"}, "ground_state": {"method": "r²SCAN", "program": "our DFT code", "energy_above_hull_meV_per_atom": 73, "magnetic_order": "none"}, "notes_on_the_results": {"notes": ["Within 1.5 eV of the Fermi level the density of states, per eV and atom and averaged over about 0.1 eV, is highest (0.45) at +1.20 eV. Within 1.5 eV of the Fermi level it is lowest (0.22) at −0.35 eV."]}, "run_times": {"this_property": ["Our DFT code, r²SCAN single point with density of states (5 atoms, 648 k-points, 3,840-point k-mesh for the density of states): 18 s on 16 vCPUs (AMD EPYC)."]}}